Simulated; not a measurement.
{"formula": "MgMn3O7", "space_group": "R-3", "property": "infrared spectrum", "method": {"name": "r²SCAN+U (U = 1.7 eV on Mn), from the harmonic vibrations at Γ and the Born charges, with those charges from Berry phases, and with the electronic permittivity in HSE06", "program": "dft", "known_error": "In our tests of r²SCAN on 200 measured infrared and Raman lines of 41 crystals, half of the frequencies were within 1.6% and nine in ten within 7%, soft ones worst, but no intensity was compared with a measurement; none of those tests was on a magnet."}, "notes": ["In our tests HSE06's electronic permittivity was 5% below the measured one in MnO, and 7 to 25% below PBEsol+U's in four oxides.", "By symmetry, the optical modes are 11Ag + 11Eg, seen in Raman spectra alone; and 10Au + 10Eu, seen in infrared spectra alone.", "Only a few kinds of bond are examined in naming a mode's motion, so it may also stretch others.", "The lines are at their harmonic, transverse frequencies. Stability away from Γ wasn't calculated. Intensities are areas, averaged over directions and for a mole of the formula as it's written. A relative one has the largest as 100, and is null where symmetry forbids the line. Brackets give the direction of the field that is absorbed. Only the main shares of the kinetic energy are given.", "The remaining notes are on the crystal's structure and ground state.", "In our tests on oxides, the gap in r²SCAN with a U missed measured ones by 0.5 eV on average, and was about as often too wide as too narrow.", "r²SCAN+U can choose the wrong magnetic order, or give one to a crystal that really has none."], "structure": {"cell": {"a": 7.538, "c": 14.556}, "sites": [["Mg", "6c", 0, 0, 0.1299], ["Mn", "18f", 0.0502, 0.2449, 0.6649], ["O", "6c", 0, 0, 0.2664], ["O", "18f", 0.045, 0.2391, 0.3996], ["O", "18f", 0.0537, 0.258, 0.9291]], "relaxed_in": "r²SCAN+U (U = 1.7 eV on Mn)", "starting_structure": "a guess, made by putting other elements into another crystal's structure, and relaxing or resizing it with learned potentials"}, "values": {"infrared_active_lines": 20, "strongest_line_cm-1": 452, "its_intensity_km_per_mol": 4686, "total_intensity_km_per_mol": 10323, "highest_polar_longitudinal_frequency_cm-1": 748, "lines": [{"frequency_cm-1": 162, "symmetry": "Eg", "relative_intensity": null, "raman_active": true, "kinetic_energy": "Mn 58%, O 31%"}, {"frequency_cm-1": 194, "symmetry": "Ag", "relative_intensity": null, "raman_active": true, "kinetic_energy": "Mn 59%, O 28%"}, {"frequency_cm-1": 197, "symmetry": "Eg", "relative_intensity": null, "raman_active": true, "kinetic_energy": "O 52%, Mg 32%, Mn 16%"}, {"frequency_cm-1": 198, "symmetry": "Eu (⊥ c)", "relative_intensity": 0, "raman_active": false, "kinetic_energy": "Mn 67%, O 31%"}, {"frequency_cm-1": 225, "symmetry": "Au (∥ c)", "relative_intensity": 2, "raman_active": false, "kinetic_energy": "O 65%, Mg 19%, Mn 16%"}, {"frequency_cm-1": 251, "symmetry": "Eu (⊥ c)", "relative_intensity": 0, "raman_active": false, "kinetic_energy": "Mg 53%, Mn 26%, O 20%"}, {"frequency_cm-1": 274, "symmetry": "Eg", "relative_intensity": null, "raman_active": true, "kinetic_energy": "Mn 66%, O 22%"}, {"frequency_cm-1": 275, "symmetry": "Ag", "relative_intensity": null, "raman_active": true, "kinetic_energy": "Mn 82%, O 18%"}, {"frequency_cm-1": 275, "symmetry": "Au (∥ c)", "relative_intensity": 0, "raman_active": false, "kinetic_energy": "Mn 63%, O 34%"}, {"frequency_cm-1": 302, "symmetry": "Ag", "relative_intensity": null, "raman_active": true, "kinetic_energy": "Mn 44%, Mg 42%"}, {"frequency_cm-1": 351, "symmetry": "Au (∥ c)", "relative_intensity": 2, "raman_active": false, "kinetic_energy": "Mg 39%, Mn 33%, O 29%"}, {"frequency_cm-1": 352, "symmetry": "Eu (⊥ c)", "relative_intensity": 0, "raman_active": false, "kinetic_energy": "O 58%, Mn 38%"}, {"frequency_cm-1": 379, "symmetry": "Eg", "relative_intensity": null, "raman_active": true, "kinetic_energy": "Mn 43%, O 37%, Mg 21%"}, {"frequency_cm-1": 396, "symmetry": "Eu (⊥ c)", "relative_intensity": 20, "raman_active": false, "kinetic_energy": "O 51%, Mn 25%, Mg 24%"}, {"frequency_cm-1": 405, "symmetry": "Ag", "relative_intensity": null, "raman_active": true, "kinetic_energy": "O 87%"}, {"frequency_cm-1": 410, "symmetry": "Eg", "relative_intensity": null, "raman_active": true, "kinetic_energy": "O 49%, Mn 37%"}, {"frequency_cm-1": 429, "symmetry": "Au (∥ c)", "relative_intensity": 0, "raman_active": false, "kinetic_energy": "O 55%, Mn 29%, Mg 16%"}, {"frequency_cm-1": 444, "symmetry": "Ag", "relative_intensity": null, "raman_active": true, "kinetic_energy": "Mn 40%, O 32%, Mg 28%"}, {"frequency_cm-1": 452, "symmetry": "Eu (⊥ c)", "relative_intensity": 100, "raman_active": false, "kinetic_energy": "O 74%, Mn 25%", "motion": "stretches Mn–O"}, {"frequency_cm-1": 459, "symmetry": "Au (∥ c)", "relative_intensity": 0, "raman_active": false, "kinetic_energy": "O 57%, Mn 36%", "motion": "stretches Mn–O"}, {"frequency_cm-1": 474, "symmetry": "Eg", "relative_intensity": null, "raman_active": true, "kinetic_energy": "O 78%, Mn 19%", "motion": "stretches Mn–O"}, {"frequency_cm-1": 476, "symmetry": "Ag", "relative_intensity": null, "raman_active": true, "kinetic_energy": "O 81%, Mn 19%", "motion": "stretches Mn–O"}, {"frequency_cm-1": 487, "symmetry": "Eu (⊥ c)", "relative_intensity": 32, "raman_active": false, "kinetic_energy": "O 80%, Mn 19%", "motion": "stretches Mn–O"}, {"frequency_cm-1": 506, "symmetry": "Eg", "relative_intensity": null, "raman_active": true, "kinetic_energy": "O 91%", "motion": "stretches Mn–O"}, {"frequency_cm-1": 508, "symmetry": "Eu (⊥ c)", "relative_intensity": 24, "raman_active": false, "kinetic_energy": "O 87%", "motion": "stretches Mn–O"}, {"frequency_cm-1": 510, "symmetry": "Ag", "relative_intensity": null, "raman_active": true, "kinetic_energy": "O 93%", "motion": "stretches Mn–O"}, {"frequency_cm-1": 519, "symmetry": "Au (∥ c)", "relative_intensity": 0, "raman_active": false, "kinetic_energy": "O 98%", "motion": "stretches Mn–O"}, {"frequency_cm-1": 525, "symmetry": "Ag", "relative_intensity": null, "raman_active": true, "kinetic_energy": "O 79%, Mn 19%", "motion": "stretches Mn–O"}, {"frequency_cm-1": 530, "symmetry": "Eg", "relative_intensity": null, "raman_active": true, "kinetic_energy": "O 90%", "motion": "stretches Mn–O"}, {"frequency_cm-1": 553, "symmetry": "Eu (⊥ c)", "relative_intensity": 15, "raman_active": false, "kinetic_energy": "O 90%", "motion": "stretches Mn–O"}, {"frequency_cm-1": 570, "symmetry": "Ag", "relative_intensity": null, "raman_active": true, "kinetic_energy": "O 90%"}, {"frequency_cm-1": 577, "symmetry": "Eg", "relative_intensity": null, "raman_active": true, "kinetic_energy": "O 88%", "motion": "stretches Mn–O"}, {"frequency_cm-1": 614, "symmetry": "Eu (⊥ c)", "relative_intensity": 0, "raman_active": false, "kinetic_energy": "O 79%, Mn 21%", "motion": "stretches Mn–O"}, {"frequency_cm-1": 614, "symmetry": "Au (∥ c)", "relative_intensity": 1, "raman_active": false, "kinetic_energy": "O 78%, Mn 20%", "motion": "stretches Mn–O"}, {"frequency_cm-1": 616, "symmetry": "Au (∥ c)", "relative_intensity": 2, "raman_active": false, "kinetic_energy": "O 83%, Mn 15%", "motion": "stretches Mn–O"}, {"frequency_cm-1": 631, "symmetry": "Ag", "relative_intensity": null, "raman_active": true, "kinetic_energy": "O 90%", "motion": "stretches Mg–O and Mn–O"}, {"frequency_cm-1": 646, "symmetry": "Eg", "relative_intensity": null, "raman_active": true, "kinetic_energy": "O 74%, Mn 25%", "motion": "stretches Mn–O"}, {"frequency_cm-1": 661, "symmetry": "Au (∥ c)", "relative_intensity": 2, "raman_active": false, "kinetic_energy": "O 79%, Mn 19%", "motion": "stretches Mn–O"}, {"frequency_cm-1": 672, "symmetry": "Eu (⊥ c)", "relative_intensity": 7, "raman_active": false, "kinetic_energy": "O 93%", "motion": "stretches Mn–O and Mg–O"}, {"frequency_cm-1": 673, "symmetry": "Eg", "relative_intensity": null, "raman_active": true, "kinetic_energy": "O 88%", "motion": "stretches Mn–O and Mg–O"}, {"frequency_cm-1": 687, "symmetry": "Au (∥ c)", "relative_intensity": 9, "raman_active": false, "kinetic_energy": "O 86%", "motion": "stretches Mn–O"}, {"frequency_cm-1": 712, "symmetry": "Ag", "relative_intensity": null, "raman_active": true, "kinetic_energy": "O 88%", "motion": "stretches Mn–O and Mg–O"}]}, "ground_state": {"method": "r²SCAN+U", "program": "dft", "energy_above_hull_meV_per_atom": 33, "magnetic_order": "ferromagnetic"}, "notes_on_the_results": {"notes": ["The Born charges, as means over directions and each element's atoms, are 2.36 for Mg, 3.97 for Mn and −2.04 for O. A line's dipole needn't follow from the mean Born charges, since their principal values run from 1.31 to 6.11 for Mn and from −3.33 to −0.68 for O."]}, "run_times": {"this_property": ["r²SCAN+U finite-difference Γ-point phonons with their ground state (22 atoms, 4×4×4 k-mesh, spin-polarised): 4.1 min on 16 vCPUs (AMD EPYC).", "r²SCAN+U single point with Berry-phase polarisation, 23 runs (22 atoms, 5×5×5 k-mesh, spin-polarised): 13 to 37 s each on 16 vCPUs (AMD EPYC), summing to 12 min.", "HSE06 single point (22 atoms, 3×3×3 k-mesh, spin-polarised): 34 s on 16 vCPUs (AMD EPYC).", "HSE06 DFPT permittivity and Born charges with their ground state (22 atoms, 3×3×3 k-mesh, further k-points of its own for the field's response, spin-polarised): 2.7 min on 32 vCPUs (AMD EPYC).", "Together these used 5.8 vCPU-hours."]}}